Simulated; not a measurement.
{"material": "amorphous SiO₂/largely crystalline HfO₂ with an oxide layer of Ac, at 3.6×10¹⁴ cations/cm²", "family": "thinner and thicker dipole layers between amorphous silica and largely crystalline hafnia", "design": {"dopant": "Ac", "codopant": null, "share": 50, "cations": 4}, "added_cations_1e14_per_cm2": {"Ac": 3.63}, "method": "Learned potentials made this structure. NEP89 quenched the two films, and PET-MAD relaxed them, and then, with every mass set to 25 u, melted the middle of the stack at 5000 K, held it at 3200 K for 4.5 ps, cooled it to 1400 K in 9 ps and then to 100 K, and relaxed it. r²SCAN at 500 eV (PAW, Γ point, dipole correction) then relaxed it for up to 12 steps, towards 0.12 eV/Å. Atoms tagged 0 stayed where the potentials put them, and those tagged 2 moved as one body. The undoped stacks' and crystalline oxides' values were calculated beforehand in the DFT code, with the same PAW files. A threshold shift is the vacuum step of a blank, which is the same stack with a layer of HfO₂, less this stack's. The blank's layer has as many cations as this one. What HSE06 adds to the blank is taken from a blank with eight. No cell was tested for whether bonds still join the silica to the hafnia.", "check_against_measurements": "At this dose the method failed its check. With La, Al and Y, mean shifts from the blank were 0.165 V off, where predicting no shift gives 0.166, though the three came out in the measured order. From the stack with no layer, which wasn't the check's zero, they were 0.05 V off. The measured values were interpolated or scaled from other doses, and the other elements and quantities are unchecked at this one. No measured shift was compared for Ac.", "limits": "There is no silicon channel, gate metal or fixed charge, and the layer was put at the interface by hand. The potentials have no explicit long-range electrostatics. PET-MAD's energies favour large dipoles more than r²SCAN's do, so it probably exaggerates differences between layers. The slab's free faces can set its gap. The melt's height is fixed by an assumed volume for each oxide, which the added thickness mostly repeats.", "note": "This is one small glass. Its step scatters from glass to glass by 0.6 to 1.2 V, depending on the layer, so only the mean of many is a prediction. A state's shares are as the DFT code divides it among the atoms, and another division would give other shares.", "zero_of_the_shifts": "The blank only adds HfO₂ to HfO₂, which should shift nothing, yet its vacuum step lies 0.21 ± 0.05 V from that of the stack with no layer, for an unknown cause. So the zero of these shifts is unsure by about that much, and those from the blank were mostly more negative than the measured ones.", "threshold_shift_of_all_cells_V": {"mean": -0.321, "standard_error": 0.074, "cells": 128, "mean_from_the_stack_with_no_layer": -0.108}, "r2SCAN": {"vacuum_step_hafnia_less_silica_eV": -1.637, "slab_gap_eV": 3.945, "highest_filled_state_shares": {"O": 0.94, "Si": 0.0, "Hf": 0.05, "Ac": 0.01}, "lowest_empty_state_shares": {"O": 0.44, "Si": 0.0, "Hf": 0.56, "Ac": 0.0}, "threshold_shift_V": -0.61, "largest_force_left_eV_per_angstrom": 0.074, "dopants": {"Ac": {"effective_coordination_number": 5.39, "oxygen_bond_angstrom": 2.555, "share_of_its_oxygens_on_Si": 0.44, "share_of_its_oxygens_on_Hf": 0.78}}, "Si_O_Si_bridges": 42, "oxygens_on_one_Si": 13, "O_O_bonds": 0}, "structure_from_the_learned_potentials": {"cell_angstrom": [10.5, 10.5, 28.0], "elements": "O O O O Si Si O Si Si Si Si O O Si O O O O Si O O O Si O O O Si Si O Si Si Si Si O O O O Si O O O Si O Si O O O O Si O O O O O O Si Si O Si O O O O O Si O O O O Si O O Hf O O O O O O O O O O O O O O Hf O Hf O Hf O O Hf O O O O O Hf Hf O Hf O O O O O Hf O Hf Hf Hf O Hf O Hf O Hf O O O O O O Hf Hf Hf O Hf O O O Hf Hf Hf O O O O Hf Hf O Ac Ac O O O Ac O O O Ac", "tags": "1110011010111111010010010010010001010111011110111000001101001110101001011121111211222112221122121211212122222221122212121212111222121121211211121111111111", "positions_angstrom": [[1.573, 4.774, 11.048], [9.328, 7.215, 11.115], [1.363, 7.632, 14.263], [1.158, 9.436, 7.125], [10.282, 9.322, 7.931], [1.863, 4.728, 12.61], [3.457, 8.56, 12.652], [3.871, 9.848, 6.439], [1.101, 3.194, 14.456], [7.702, 5.45, 6.391], [4.24, 0.034, 9.261], [3.707, 7.404, 10.291], [0.716, 6.76, 9.44], [7.404, 2.884, 11.327], [9.093, 8.292, 13.531], [4.79, 1.534, 14.396], [6.388, 6.367, 6.191], [1.372, 8.322, 11.328], [8.786, 3.986, 8.784], [4.925, 8.612, 6.269], [10.314, 4.316, 9.13], [4.45, 1.598, 8.761], [5.206, 7.167, 6.952], [2.921, 5.903, 13.032], [5.641, 7.363, 8.517], [8.546, 9.056, 5.351], [2.838, 7.385, 13.747], [4.771, 2.083, 7.247], [7.656, 3.997, 5.656], [1.066, 5.205, 9.56], [1.164, 9.407, 5.513], [3.706, 4.853, 7.847], [9.131, 0.048, 5.754], [4.688, 5.088, 9.173], [3.899, 6.18, 6.912], [8.527, 2.523, 12.471], [9.299, 10.493, 7.384], [8.054, 9.469, 13.225], [6.122, 6.57, 11.017], [0.473, 4.632, 13.489], [9.624, 7.906, 7.471], [0.096, 7.89, 10.398], [6.151, 3.524, 12.068], [6.567, 0.084, 10.989], [5.722, 9.99, 9.724], [0.422, 7.996, 5.105], [3.254, 10.093, 10.503], [2.386, 3.34, 13.32], [5.06, 6.569, 9.8], [3.931, 3.467, 7.016], [6.352, 2.299, 7.115], [4.395, 0.877, 6.204], [0.125, 0.099, 5.048], [2.744, 9.601, 5.254], [8.051, 3.837, 10.203], [3.567, 1.184, 15.364], [9.46, 7.758, 5.835], [7.722, 2.628, 15.033], [7.792, 2.586, 6.462], [8.871, 6.288, 5.615], [8.439, 0.324, 14.016], [7.854, 9.7, 11.574], [7.115, 1.51, 10.518], [8.246, 1.367, 5.472], [2.943, 8.599, 11.07], [8.867, 2.793, 7.673], [5.564, 0.212, 12.24], [2.251, 5.004, 8.546], [7.91, 5.144, 7.996], [8.746, 1.966, 13.965], [3.472, 9.816, 8.027], [10.339, 9.253, 9.536], [2.088, 2.904, 17.264], [4.418, 7.923, 17.793], [1.471, 9.517, 22.95], [7.821, 5.645, 13.511], [2.97, 5.986, 19.324], [8.584, 2.367, 19.218], [7.066, 7.642, 17.607], [6.713, 6.019, 22.952], [7.89, 9.279, 19.35], [10.35, 2.119, 14.262], [1.785, 7.767, 21.133], [9.528, 9.522, 22.9], [9.525, 6.026, 22.907], [9.412, 0.652, 17.192], [1.711, 0.866, 17.871], [5.566, 0.769, 22.521], [4.316, 4.276, 20.94], [8.158, 6.023, 21.43], [8.365, 6.037, 19.316], [5.901, 8.239, 19.182], [4.315, 0.77, 20.935], [7.041, 4.271, 21.137], [5.49, 7.781, 16.185], [7.04, 0.771, 21.136], [0.594, 3.023, 18.63], [4.271, 6.029, 22.898], [5.703, 6.045, 19.127], [0.355, 6.414, 18.677], [5.569, 4.271, 22.524], [3.724, 0.626, 18.764], [7.039, 7.771, 21.139], [4.359, 4.523, 18.852], [1.788, 0.769, 21.132], [9.568, 0.771, 20.946], [9.527, 2.521, 22.901], [6.714, 9.521, 22.952], [1.786, 4.273, 21.127], [2.903, 9.519, 21.416], [4.272, 9.522, 22.889], [10.332, 0.958, 18.868], [4.9, 9.797, 13.848], [0.323, 0.769, 22.527], [9.567, 4.273, 20.947], [5.565, 7.77, 22.525], [3.125, 10.194, 14.912], [0.324, 4.27, 22.528], [0.22, 9.297, 18.846], [0.321, 7.768, 22.531], [9.544, 7.988, 16.585], [1.47, 6.016, 22.951], [8.9, 4.773, 17.142], [1.47, 2.523, 22.944], [3.446, 4.298, 17.119], [3.31, 2.61, 19.236], [7.054, 5.415, 17.715], [2.906, 6.021, 21.419], [8.156, 9.521, 21.429], [4.273, 2.522, 22.889], [9.922, 4.638, 18.862], [6.714, 2.52, 22.948], [1.904, 8.1, 16.821], [2.907, 9.441, 19.38], [8.158, 2.52, 21.427], [9.255, 7.948, 18.552], [2.905, 2.522, 21.414], [5.519, 10.249, 18.644], [6.088, 3.667, 17.959], [9.568, 7.768, 20.946], [6.179, 5.832, 15.94], [2.07, 7.712, 18.63], [7.667, 7.014, 12.188], [4.315, 7.769, 20.936], [5.793, 3.978, 14.231], [0.636, 9.674, 15.79], [0.929, 3.994, 15.89], [4.041, 1.471, 16.901], [2.135, 2.002, 15.336], [7.144, 1.368, 17.43], [6.648, 8.556, 13.414], [4.148, 7.576, 14.701], [5.854, 9.666, 15.617], [9.793, 6.172, 15.015]]}, "structure_after_r2SCAN": {"cell_angstrom": [10.5, 10.5, 28.0], "elements": "O O O O Si Si O Si Si Si Si O O Si O O O O Si O O O Si O O O Si Si O Si Si Si Si O O O O Si O O O Si O Si O O O O Si O O O O O O Si Si O Si O O O O O Si O O O O Si O O Hf O O O O O O O O O O O O O O Hf O Hf O Hf O O Hf O O O O O Hf Hf O Hf O O O O O Hf O Hf Hf Hf O Hf O Hf O Hf O O O O O O Hf Hf Hf O Hf O O O Hf Hf Hf O O O O Hf Hf O Ac Ac O O O Ac O O O Ac", "tags": "1110011010111111010010010010010001010111011110111000001101001110101001011121111211222112221122121211212122222221122212121212111222121121211211121111111111", "positions_angstrom": [[1.538, 4.868, 11.058], [9.295, 7.252, 11.092], [1.252, 7.851, 14.314], [1.158, 9.436, 7.125], [10.282, 9.322, 7.931], [1.741, 4.876, 12.637], [3.384, 8.685, 12.68], [3.871, 9.848, 6.439], [0.976, 3.354, 14.467], [7.702, 5.45, 6.391], [4.205, 0.046, 9.272], [3.693, 7.453, 10.312], [0.7, 6.792, 9.405], [7.334, 2.925, 11.303], [8.969, 8.351, 13.511], [4.69, 1.7, 14.425], [6.388, 6.367, 6.191], [1.343, 8.314, 11.334], [8.786, 3.986, 8.784], [4.925, 8.612, 6.269], [10.314, 4.338, 9.113], [4.45, 1.598, 8.761], [5.206, 7.167, 6.952], [2.768, 6.075, 13.084], [5.641, 7.363, 8.517], [8.546, 9.056, 5.351], [2.721, 7.56, 13.802], [4.771, 2.083, 7.247], [7.656, 3.997, 5.656], [1.056, 5.241, 9.547], [1.164, 9.407, 5.513], [3.706, 4.853, 7.847], [9.131, 0.048, 5.754], [4.67, 5.116, 9.181], [3.899, 6.18, 6.912], [8.417, 2.539, 12.476], [9.299, 10.493, 7.384], [7.947, 9.552, 13.248], [6.082, 6.623, 11.033], [0.334, 4.773, 13.485], [9.624, 7.906, 7.471], [0.076, 7.904, 10.386], [6.08, 3.608, 11.99], [6.496, 0.154, 11.008], [5.665, 9.987, 9.771], [0.422, 7.996, 5.105], [3.183, 10.13, 10.487], [2.272, 3.498, 13.356], [5.033, 6.602, 9.81], [3.931, 3.467, 7.016], [6.352, 2.299, 7.115], [4.395, 0.877, 6.204], [0.125, 0.099, 5.048], [2.744, 9.601, 5.254], [8.065, 3.842, 10.201], [3.462, 1.374, 15.395], [9.46, 7.758, 5.835], [7.63, 2.706, 15.047], [7.792, 2.586, 6.462], [8.871, 6.288, 5.615], [8.389, 0.39, 14.047], [7.78, 9.78, 11.596], [7.04, 1.559, 10.478], [8.246, 1.367, 5.472], [2.907, 8.641, 11.086], [8.867, 2.793, 7.673], [5.502, 0.35, 12.258], [2.251, 5.004, 8.546], [7.91, 5.144, 7.996], [8.65, 2.04, 13.983], [3.472, 9.816, 8.027], [10.333, 9.275, 9.533], [1.99, 3.149, 17.285], [4.314, 8.182, 17.862], [1.38, 9.795, 23.036], [7.741, 5.744, 13.5], [2.872, 6.263, 19.426], [8.524, 2.676, 19.324], [6.944, 7.885, 17.688], [6.622, 6.297, 23.039], [7.792, 9.544, 19.433], [10.252, 2.239, 14.285], [1.694, 8.044, 21.22], [9.437, 9.8, 22.987], [9.434, 6.304, 22.994], [9.326, 0.928, 17.29], [1.614, 1.123, 17.965], [5.475, 1.047, 22.608], [4.224, 4.554, 21.026], [8.066, 6.3, 21.517], [8.252, 6.294, 19.407], [5.787, 8.506, 19.236], [4.224, 1.047, 21.021], [6.95, 4.549, 21.224], [5.367, 7.967, 16.237], [6.949, 1.048, 21.223], [0.514, 3.306, 18.666], [4.18, 6.307, 22.984], [5.592, 6.301, 19.204], [0.236, 6.672, 18.771], [5.478, 4.548, 22.611], [3.606, 0.889, 18.827], [6.948, 8.049, 21.226], [4.243, 4.784, 18.928], [1.697, 1.047, 21.219], [9.476, 1.048, 21.033], [9.436, 2.798, 22.988], [6.623, 9.799, 23.039], [1.695, 4.551, 21.214], [2.812, 9.796, 21.503], [4.181, 9.8, 22.976], [10.246, 1.239, 18.942], [4.808, 9.973, 13.88], [0.232, 1.046, 22.614], [9.476, 4.551, 21.034], [5.474, 8.048, 22.612], [3.032, 10.375, 14.969], [0.232, 4.547, 22.615], [0.12, 9.553, 18.904], [0.23, 8.046, 22.618], [9.423, 8.228, 16.656], [1.378, 6.293, 23.038], [8.795, 5.02, 17.228], [1.379, 2.8, 23.03], [3.284, 4.598, 17.215], [3.226, 2.874, 19.318], [6.949, 5.673, 17.788], [2.815, 6.298, 21.506], [8.064, 9.799, 21.515], [4.182, 2.799, 22.975], [9.806, 4.882, 18.948], [6.623, 2.798, 23.035], [1.796, 8.302, 16.896], [2.808, 9.707, 19.469], [8.066, 2.798, 21.514], [9.157, 8.208, 18.614], [2.814, 2.8, 21.501], [5.402, 10.518, 18.708], [5.965, 3.933, 18.035], [9.477, 8.045, 21.033], [6.135, 6.06, 15.99], [1.959, 7.976, 18.704], [7.633, 7.111, 12.181], [4.224, 8.047, 21.023], [5.789, 4.18, 14.169], [0.532, 9.924, 15.87], [0.802, 4.172, 15.89], [3.914, 1.715, 16.937], [2.024, 2.184, 15.376], [7.04, 1.638, 17.494], [6.528, 8.677, 13.433], [4.016, 7.736, 14.775], [5.768, 9.82, 15.63], [9.732, 6.355, 15.1]]}, "run_times": ["melt and quench of 2 cells with the learned potential PET-MAD, 64 runs (154 atoms): 1,925 to 4,629 s each on 4 vCPUs (AMD EPYC, Intel Xeon).", "r²SCAN relaxation, 128 runs (154 atoms): 229 to 1,231 s each on 16 vCPUs (AMD EPYC, Intel Xeon).", "HSE06 single point, 4 runs (154 atoms): 626 to 1,275 s each on 16 vCPUs (AMD EPYC)."]}